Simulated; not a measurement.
{"formula": "Ba3CoTc2O9", "space_group": "C2/m", "property": "band gap", "method": {"name": "HSE06, without phonons or spin–orbit coupling", "program": "dft", "known_error": "In our tests on 44 magnetic insulators of 3d metals, HSE06 missed the measured gap, mostly an edge of absorption, by 0.7 eV on average, and was usually too wide."}, "notes": ["Whether the gap is direct is judged in the zone of the magnetic cell, which is twice as large as the crystal's primitive cell and folds its bands.", "An atomic sphere holds only a third to three quarters of a 4d or 5d ion's spin.", "The remaining notes are on the crystal's structure and ground state.", "r²SCAN+U can choose the wrong magnetic order, or give one to a crystal that really has none.", "With a U, an order of the d orbitals can distort a crystal far more than it really does."], "caution": "Some of these results are doubtful; see the notes after them.", "structure": {"cell": {"a": 9.783, "b": 5.757, "c": 7.002, "beta": 91.28}, "sites": [["Ba", "2a", 0, 0, 0], ["Ba", "4i", 0.3317, 0, 0.3402], ["Co", "2c", 0, 0, 0.5], ["Tc", "4i", 0.3347, 0, 0.8329], ["O", "2b", 0, 0.5, 0], ["O", "4e", 0.25, 0.25, 0], ["O", "4i", 0.174, 0, 0.6792], ["O", "8j", 0.0854, 0.2604, 0.3238]], "relaxed_in": "r²SCAN+U (U = 2.3 eV on Co)", "starting_structure": "a calculated one from the Alexandria database"}, "values": {"band_gap_eV": 1.21, "gap_type": "indirect", "least_direct_gap_eV": 1.25, "sizes_of_the_largest_moments_within_atomic_spheres_μB": {"Co": 2.65, "Tc": 1.01, "O": 0.17}}, "ground_state": {"method": "r²SCAN+U", "program": "dft", "energy_above_hull_meV_per_atom": 1, "band_gap_eV": 0.0, "magnetic_order": "antiferromagnetic"}, "notes_on_the_results": {"notes": ["HSE06's state is the lower of two that were found with the d or f orbitals filled differently, by 11 meV per atom.", "HSE06 can hold up moments and open a false gap in a compound of a 4d or 5d metal that is really a metal, as many ruthenates and molybdates are.", "The structure was relaxed as a metal's, since r²SCAN+U leaves it no gap.", "The remaining notes are on the crystal's structure and ground state.", "The crystal's relaxation began in space group P-3m1 with 15 atoms in the primitive cell, and didn't keep that symmetry.", "Against the structure on which the magnetic orders were first compared, the lowest one's relaxation strains the crystal by up to 1.8%.", "The crystal comes out as a metal with its U, which suits insulators: a U favours moments, and an order of charges or orbitals that would open a gap can be missed."]}, "run_times": {"this_property": ["HSE06 single point with band energies, 5 runs (30 atoms, 40 k-points, spin-polarised): from 5.0 min (bands at 6 k-points) to 9.7 min (bands at 15 k-points) on 32 vCPUs (Intel Xeon), summing to 38 min.", "PBEsol+U single point, 6 runs (30 atoms, 8 k-points, spin-polarised): 14 to 30 s each on 4 vCPUs (Intel Xeon), summing to 2.1 min.", "PBEsol+U search for the lowest filling of the orbitals (30 atoms, 8 k-points, spin-polarised, light settings): 11 min on 4 vCPUs (Intel Xeon).", "Together these used 21 vCPU-hours."]}}